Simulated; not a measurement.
{"material": "amorphous SiO₂/largely crystalline HfO₂ with an oxide layer of 75% In and 25% Lu", "family": "dipole layers between amorphous silica and largely crystalline hafnia", "design": {"dopant": "In", "codopant": "Lu", "share": 25}, "added_cations_1e14_per_cm2": {"In": 5.44, "Lu": 1.81}, "method": "Learned potentials made this structure. NEP89 quenched the two films, and PET-MAD relaxed them, and then, with every mass set to 25 u, melted the middle of the stack at 5000 K, held it at 3200 K for 4.5 ps, cooled it to 1400 K in 9 ps and then to 100 K, and relaxed it. r²SCAN at 500 eV (PAW, Γ point, dipole correction) then relaxed it for up to 12 steps, towards 0.12 eV/Å. Atoms tagged 0 stayed where the potentials put them, and those tagged 2 moved as one body. The undoped stacks' and crystalline oxides' values were calculated beforehand in the DFT code, with the same PAW files. A threshold shift is the vacuum step of a blank, which is the same stack with a layer of HfO₂, less this stack's.", "check_against_measurements": "This method missed its check: for six elements, differences between mean shifts were 0.32 V off, where 0.25 was allowed and predicting no change gives 0.44. That supports a large change's direction, and not its size. The other quantities are unchecked. No measured shift was compared for In. No measured shift was compared for Lu.", "limits": "There is no silicon channel, gate metal or fixed charge, and the layer was put at the interface by hand. The potentials have no explicit long-range electrostatics. PET-MAD's energies favour large dipoles more than r²SCAN's do, so it probably exaggerates differences between layers. The slab's free faces can set its gap. The melt's height is fixed by an assumed volume for each oxide, which the added thickness mostly repeats.", "note": "This is one small glass. Its step scatters from glass to glass by 0.6 to 1.2 V, depending on the layer, so only the mean of many is a prediction. A state's shares are as the DFT code divides it among the atoms, and another division would give other shares.", "zero_of_the_shifts": "The blank only adds HfO₂ to HfO₂, which should shift nothing, yet its vacuum step lies 0.26 ± 0.05 V from that of the stack with no layer, for an unknown cause. So the zero of these shifts is unsure by about that much, and those from the blank were mostly more negative than the measured ones. This layer's mean shift is negative from the blank and positive from the stack with no layer, so the calculation doesn't show which way it moves a threshold.", "threshold_shift_of_all_cells_V": {"mean": -0.205, "standard_error": 0.072, "cells": 127, "mean_from_the_stack_with_no_layer": 0.057}, "r2SCAN": {"vacuum_step_hafnia_less_silica_eV": -1.906, "slab_gap_eV": 3.092, "highest_filled_state_shares": {"O": 0.95, "Si": 0.02, "Hf": 0.01, "In": 0.01, "Lu": 0.0}, "lowest_empty_state_shares": {"O": 0.53, "Si": 0.02, "Hf": 0.07, "In": 0.37, "Lu": 0.01}, "threshold_shift_V": 0.313, "largest_force_left_eV_per_angstrom": 0.553, "dopants": {"In": {"effective_coordination_number": 4.8, "oxygen_bond_angstrom": 2.136, "share_of_its_oxygens_on_Si": 0.45, "share_of_its_oxygens_on_Hf": 0.5}, "Lu": {"effective_coordination_number": 6.23, "oxygen_bond_angstrom": 2.271, "share_of_its_oxygens_on_Si": 0.33, "share_of_its_oxygens_on_Hf": 0.58}}, "Si_O_Si_bridges": 42, "oxygens_on_one_Si": 12, "O_O_bonds": 0}, "structure_from_the_learned_potentials": {"cell_angstrom": [10.5, 10.5, 29.0], "elements": "O O O Si O O Si O O Si Si Si O O Si Si O Si O Si O Si Si Si O O Si O Si O O O Si Si O O Si O O Si O O Si O O O O O O O O O O Si O Si Si O O Si O O O O O O O O Si O O O O O O O Hf Hf Hf Hf Hf Hf O Hf O Hf O O O O Hf O Hf O O O Hf O O Hf O O O O O O Hf Hf O O O O Hf Hf O O O O O O O O O O Hf O O O O O Hf Hf Hf Hf O Hf O Hf O O O O O Hf In In O O In O O Lu O Lu O In In O O O In O O O", "tags": "10010000100000111011110111110010001010000100001011110011000110000111010121122221211111121222112222112211111121212121211121222121221122221212122111111111111111111111", "positions_angstrom": [[0.338, 0.293, 15.724], [1.394, 6.51, 7.583], [8.62, 4.161, 5.325], [0.575, 6.099, 10.829], [8.257, 10.079, 8.865], [5.277, 7.773, 5.797], [3.845, 8.242, 6.365], [9.301, 0.424, 6.764], [5.135, 8.432, 10.222], [4.896, 7.31, 9.076], [1.675, 0.043, 8.951], [8.517, 4.153, 8.453], [9.757, 8.275, 7.497], [2.667, 0.768, 7.914], [8.426, 9.918, 10.498], [7.052, 2.13, 11.152], [5.746, 2.225, 12.099], [6.628, 7.547, 6.651], [4.433, 6.002, 9.909], [0.763, 0.158, 11.709], [4.065, 2.108, 10.091], [6.099, 8.334, 11.557], [4.367, 3.67, 6.368], [1.783, 6.685, 13.286], [9.978, 9.902, 11.018], [10.235, 4.791, 11.238], [8.636, 4.624, 11.406], [0.68, 7.077, 12.13], [2.022, 5.938, 6.2], [6.277, 7.185, 8.218], [7.643, 8.612, 11.065], [3.202, 4.806, 6.234], [3.911, 0.792, 6.903], [8.727, 9.536, 7.415], [6.552, 2.547, 9.653], [3.847, 7.892, 7.969], [7.533, 8.315, 15.964], [3.892, 2.138, 5.945], [4.679, 3.568, 7.957], [0.535, 7.675, 8.303], [0.061, 2.708, 6.494], [7.674, 0.672, 11.154], [7.195, 4.681, 5.996], [7.486, 8.92, 6.583], [1.434, 8.998, 8.547], [0.747, 5.16, 5.483], [6.108, 7.601, 15.374], [3.81, 9.864, 6.122], [10.462, 7.016, 9.659], [5.571, 9.492, 12.552], [5.928, 6.883, 12.211], [0.364, 1.495, 12.511], [7.202, 4.192, 7.534], [10.064, 4.243, 6.145], [8.24, 5.504, 12.722], [3.458, 5.548, 11.133], [5.148, 2.332, 8.886], [7.341, 6.294, 5.934], [0.371, 0.977, 8.75], [4.206, 2.536, 11.667], [1.952, 0.155, 10.537], [2.702, 7.331, 5.611], [9.688, 4.899, 7.596], [8.979, 2.593, 8.57], [5.714, 4.137, 5.518], [2.015, 5.514, 10.405], [3.921, 4.128, 11.724], [8.149, 4.892, 9.858], [9.943, 1.676, 7.618], [3.206, 6.482, 12.48], [5.21, 1.019, 7.899], [6.87, 9.825, 16.06], [10.156, 0.928, 23.675], [5.32, 4.135, 14.392], [10.144, 9.748, 20.078], [1.407, 3.322, 21.659], [3.16, 4.739, 22.14], [1.407, 2.076, 23.247], [8.413, 7.321, 23.25], [6.754, 0.666, 17.776], [6.659, 4.74, 22.139], [8.295, 3.294, 19.478], [4.948, 4.43, 17.755], [4.457, 3.403, 15.878], [6.174, 2.218, 16.462], [5.057, 8.688, 19.572], [6.78, 7.398, 19.852], [8.418, 8.57, 21.667], [8.494, 4.736, 18.047], [1.409, 5.849, 21.859], [10.16, 9.985, 22.153], [1.41, 8.571, 21.666], [1.686, 3.168, 19.514], [1.71, 6.729, 18.86], [10.163, 8.617, 23.629], [3.158, 8.619, 23.623], [8.408, 2.074, 23.245], [3.156, 3.371, 23.615], [0.734, 9.246, 17.742], [4.652, 9.017, 16.061], [10.157, 3.37, 23.62], [4.908, 0.601, 21.856], [4.769, 7.019, 18.494], [8.618, 2.072, 17.701], [6.661, 9.935, 19.952], [1.446, 4.356, 17.87], [1.252, 8.554, 19.564], [3.218, 6.087, 17.684], [4.91, 5.853, 21.852], [10.189, 4.266, 19.945], [6.656, 3.37, 23.611], [3.244, 4.588, 20.019], [3.156, 9.987, 22.149], [8.355, 8.609, 19.5], [3.163, 6.176, 23.668], [6.717, 4.535, 19.975], [8.41, 0.597, 21.86], [3.373, 2.17, 19.05], [8.901, 8.049, 15.107], [0.556, 1.687, 18.92], [3.158, 0.931, 23.671], [3.243, 5.091, 15.959], [1.406, 0.599, 21.862], [4.906, 3.327, 21.656], [6.658, 9.988, 22.148], [6.541, 2.094, 19.28], [6.66, 6.177, 23.667], [9.851, 7.237, 19.475], [8.414, 3.321, 21.658], [8.411, 5.85, 21.856], [10.209, 0.536, 17.632], [4.863, 3.329, 19.519], [4.907, 2.076, 23.241], [4.911, 7.323, 23.246], [10.159, 6.175, 23.672], [10.16, 4.736, 22.144], [5.049, 9.932, 17.866], [1.41, 7.322, 23.251], [2.607, 2.553, 15.41], [6.661, 8.619, 23.62], [3.115, 9.336, 19.962], [4.909, 8.575, 21.664], [6.656, 0.93, 23.669], [10.378, 5.719, 18.322], [6.297, 5.849, 13.875], [1.337, 4.224, 15.657], [3.192, 7.844, 16.698], [1.641, 9.885, 12.894], [7.998, 3.417, 16.147], [1.871, 7.809, 14.398], [7.772, 7.71, 17.487], [9.455, 5.845, 14.515], [0.141, 6.369, 16.438], [6.658, 6.004, 18.254], [3.304, 1.649, 12.661], [3.71, 10.08, 12.81], [0.615, 8.486, 15.807], [9.841, 3.778, 15.295], [1.083, 5.342, 13.901], [3.726, 10.228, 14.913], [1.556, 1.199, 14.207], [8.477, 10.116, 18.079], [8.167, 3.122, 11.739], [7.566, 5.343, 15.518]]}, "structure_after_r2SCAN": {"cell_angstrom": [10.5, 10.5, 29.0], "elements": "O O O Si O O Si O O Si Si Si O O Si Si O Si O Si O Si Si Si O O Si O Si O O O Si Si O O Si O O Si O O Si O O O O O O O O O O Si O Si Si O O Si O O O O O O O O Si O O O O O O O Hf Hf Hf Hf Hf Hf O Hf O Hf O O O O Hf O Hf O O O Hf O O Hf O O O O O O Hf Hf O O O O Hf Hf O O O O O O O O O O Hf O O O O O Hf Hf Hf Hf O Hf O Hf O O O O O Hf In In O O In O O Lu O Lu O In In O O O In O O O", "tags": "10010000100000111011110111110010001010000100001011110011000110000111010121122221211111121222112222112211111121212121211121222121221122221212122111111111111111111111", "positions_angstrom": [[0.667, 0.658, 15.471], [1.394, 6.51, 7.583], [8.62, 4.161, 5.325], [0.678, 6.031, 10.749], [8.257, 10.079, 8.865], [5.277, 7.773, 5.797], [3.845, 8.242, 6.365], [9.301, 0.424, 6.764], [5.054, 8.368, 10.294], [4.896, 7.31, 9.076], [1.675, 0.043, 8.951], [8.517, 4.153, 8.453], [9.757, 8.275, 7.497], [2.667, 0.768, 7.914], [8.364, 9.956, 10.504], [7.015, 2.191, 11.178], [5.663, 2.074, 12.068], [6.628, 7.547, 6.651], [4.541, 5.868, 9.703], [0.64, 0.235, 11.654], [4.025, 2.065, 10.032], [6.019, 8.25, 11.634], [4.367, 3.67, 6.368], [2.208, 6.819, 12.972], [9.905, 9.865, 11.026], [10.365, 4.696, 11.173], [8.743, 4.657, 11.352], [0.859, 7.065, 12.028], [2.022, 5.938, 6.2], [6.277, 7.185, 8.218], [7.498, 8.749, 11.14], [3.202, 4.806, 6.234], [3.911, 0.792, 6.903], [8.727, 9.536, 7.415], [6.523, 2.62, 9.682], [3.847, 7.892, 7.969], [8.337, 8.427, 15.512], [3.892, 2.138, 5.945], [4.679, 3.568, 7.957], [0.535, 7.675, 8.303], [0.061, 2.708, 6.494], [7.752, 0.794, 11.14], [7.195, 4.681, 5.996], [7.486, 8.92, 6.583], [1.434, 8.998, 8.547], [0.747, 5.16, 5.483], [7.012, 7.646, 14.89], [3.81, 9.864, 6.122], [10.483, 6.972, 9.649], [5.359, 9.195, 12.802], [6.095, 6.737, 12.1], [0.254, 1.702, 12.157], [7.202, 4.192, 7.534], [10.064, 4.243, 6.145], [8.552, 5.68, 12.59], [3.569, 5.452, 10.914], [5.148, 2.332, 8.886], [7.341, 6.294, 5.934], [0.371, 0.977, 8.75], [4.148, 2.466, 11.602], [1.905, 0.06, 10.56], [2.702, 7.331, 5.611], [9.688, 4.899, 7.596], [8.979, 2.593, 8.57], [5.714, 4.137, 5.518], [2.088, 5.431, 10.264], [3.931, 4.075, 11.672], [8.213, 4.923, 9.84], [9.943, 1.676, 7.618], [3.494, 6.647, 12.03], [5.21, 1.019, 7.899], [7.678, 9.925, 15.544], [11.032, 1.119, 23.168], [6.014, 3.957, 14.088], [11.071, 10.055, 19.485], [2.283, 3.512, 21.152], [4.036, 4.929, 21.633], [2.283, 2.267, 22.739], [9.289, 7.511, 22.743], [7.487, 0.71, 17.405], [7.535, 4.93, 21.632], [9.29, 3.366, 18.969], [5.72, 4.445, 17.261], [4.994, 3.29, 15.507], [6.758, 2.142, 16.08], [5.888, 8.715, 19.069], [7.674, 7.476, 19.347], [9.294, 8.761, 21.16], [9.438, 4.822, 17.649], [2.285, 6.04, 21.352], [11.036, 10.176, 21.646], [2.287, 8.761, 21.159], [2.508, 3.323, 19.086], [2.603, 6.963, 18.251], [11.039, 8.808, 23.122], [4.035, 8.81, 23.116], [9.284, 2.264, 22.738], [4.033, 3.562, 23.108], [1.618, 9.465, 17.168], [5.515, 9.179, 15.405], [11.034, 3.56, 23.113], [5.784, 0.791, 21.349], [5.583, 6.928, 18.258], [9.283, 2.124, 17.183], [7.479, 10.035, 19.462], [2.291, 4.536, 17.5], [2.143, 8.751, 18.999], [4.114, 6.104, 17.234], [5.786, 6.044, 21.344], [11.082, 4.598, 19.554], [7.532, 3.561, 23.103], [4.07, 4.712, 19.534], [4.033, 10.178, 21.642], [9.162, 8.687, 19.026], [4.039, 6.367, 23.161], [7.557, 4.633, 19.464], [9.287, 0.788, 21.353], [4.126, 2.292, 18.57], [9.695, 8.169, 14.633], [0.836, 2.212, 18.715], [4.034, 1.121, 23.164], [4.02, 5.105, 15.496], [2.282, 0.789, 21.354], [5.782, 3.518, 21.149], [7.534, 10.179, 21.641], [7.364, 2.172, 18.867], [7.536, 6.368, 23.16], [10.796, 7.507, 19.044], [9.29, 3.512, 21.151], [9.287, 6.041, 21.349], [10.913, 0.68, 17.49], [5.737, 3.411, 19.044], [5.783, 2.267, 22.733], [5.788, 7.514, 22.739], [11.035, 6.366, 23.165], [11.036, 4.927, 21.637], [5.907, 9.862, 17.356], [2.286, 7.512, 22.744], [2.999, 2.69, 15.084], [7.537, 8.81, 23.113], [3.993, 9.498, 19.457], [5.786, 8.766, 21.157], [7.532, 1.121, 23.162], [11.23, 5.925, 17.938], [6.745, 5.831, 13.765], [1.988, 4.491, 15.376], [4.416, 7.729, 16.089], [1.333, 10.066, 13.012], [8.582, 3.286, 15.57], [2.484, 8.007, 13.992], [8.634, 7.794, 17.005], [10.037, 5.912, 14.176], [0.79, 6.29, 15.981], [7.517, 6.005, 17.696], [3.171, 1.606, 12.539], [3.483, 10.035, 12.965], [1.098, 9.066, 15.117], [10.516, 3.606, 14.699], [1.677, 5.413, 13.573], [4.17, 10.448, 14.872], [1.317, 1.935, 13.891], [9.242, 10.18, 17.622], [8.029, 3.276, 11.816], [8.203, 5.29, 15.336]]}, "run_times": ["melt and quench of 2 cells with the learned potential PET-MAD, 64 runs (164 atoms): 2,206 to 5,253 s each on 4 vCPUs (AMD EPYC, Intel Xeon).", "r²SCAN relaxation, 128 runs (164 atoms): 121 to 874 s each on 16 vCPUs (AMD EPYC, Intel Xeon).", "HSE06 single point, 4 runs (164 atoms): 380 to 559 s each on 16 vCPUs (AMD EPYC)."]}